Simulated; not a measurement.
{"formula": "MnAuZn", "space_group": "P-62m", "property": "plasma frequency and Fermi velocity", "method": {"name": "r²SCAN", "program": "The DFT code and BoltzTraP2 26.3.1", "known_error": "In our tests on 28 metals, its plasma frequencies missed the measured ones by 13% in the median and were mostly too high, most of all in the magnets Fe and FeSn, at 1.7 and 2.6 times the measured."}, "notes": ["BoltzTraP2 interpolated the bands from 336 irreducible k-points. The sums over the Fermi surface are at 300 K, without spin–orbit coupling. The plasma frequency is Drude's, unscreened. All electrons are taken to have one mean free path λ, which isn't calculated. Correlations that make electrons heavier are left out.", "These are the figures of the magnetic order that is given, and can change much with that order.", "The remaining notes are on the crystal's structure and ground state.", "r²SCAN can give a metal moments that are too large, or that the real one lacks, and can choose the wrong order.", "r²SCAN's large moments on Mn made several metals' volumes over 5% too large in our tests."], "structure": {"cell": {"a": 7.394, "c": 3.024}, "sites": [["Mn", "3f", 0.3744, 0, 0], ["Au", "1a", 0, 0, 0], ["Au", "2d", "1/3", "2/3", 0.5], ["Zn", "3g", 0.7047, 0, 0.5]], "relaxed_in": "r²SCAN", "starting_structure": "a calculated one from the Alexandria database"}, "values": {"plasma_frequency_eV": 5.17, "rms_fermi_velocity_1e5_m_per_s": 6.39, "resistivity_times_mean_free_path_1e-16_ohm_m2": 14.1, "lowest_plasma_frequency_eV": 5.03, "highest_plasma_frequency_eV": 5.44, "resistivity_times_mean_free_path_along_best_axis_1e-16_ohm_m2": 11.3, "resistivity_times_mean_free_path_along_worst_axis_1e-16_ohm_m2": 16.2, "spin_polarisation_of_current_percent": 51}, "ground_state": {"method": "r²SCAN", "program": "dft", "energy_above_hull_meV_per_atom": 22, "magnetic_order": "ferromagnetic"}, "notes_on_the_results": {"notes": ["The plasma frequency is 5.03 eV in the ab plane and 5.44 along c, with a root mean square of 5.17.", "The resistivity times λ is 16.2 × 10⁻¹⁶ Ω m² in the ab plane and 11.3 along c, with a harmonic mean of 14.1.", "The mean plasma frequency is 4.49 eV for the majority spin and 2.57 eV for the minority spin, which add in squares. In these sums the two spins have 0.13 and 0.27 states per eV and atom, with root-mean-square velocities of 9.71 and 3.87 × 10⁵ m/s. With one relaxation time, the current's spin polarisation is 51%, in favour of the majority spin."]}, "run_times": {"this_property": ["r²SCAN single point with band energies, 5 runs (9 atoms, 784 k-points, spin-polarised): from 37 s (bands at 64 k-points) to 1.9 min (bands at 336 k-points) on 16 vCPUs (Intel Xeon), summing to 6.3 min.", "BoltzTraP2, band interpolation and Boltzmann transport, 3 runs (9 atoms, 11 bands): from 29 s (144 irreducible k-points) to 34 s (336 irreducible k-points) on 4 vCPUs (AMD EPYC), summing to 94 s.", "Together these used 1.8 vCPU-hours."]}}